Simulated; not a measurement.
{"formula": "Na2IrO3", "space_group": "C2/m", "property": "Mössbauer parameters", "of": {"nucleus": "193Ir"}, "method": {"name": "r²SCAN", "program": "dft", "known_error": "These runs use the DFT code's usual PAW data, as the ground state did."}, "notes": ["The hyperfine field rests on the calculated magnetic order, leaves out its orbital and dipolar parts, which can be as large, and isn't given as a value. It has hardly been tested at this nucleus, and may be several times off.", "Spin–orbit coupling is left out, which can move the gradients at and beside Ir. In our tests it moved some heavy elements' by next to nothing, and Bi's in Bi₂Se₃ by over half.", "The gradients are those of the magnetic state, whose order, uneven filling of the orbitals or slight distortion can give a site a gradient or an asymmetry that the structure's symmetry forbids.", "The gradient at Ir depends on how its open d shell is filled, which spin–orbit coupling, left out here, can change. In our tests on four salts of Fe with nearly degenerate d orbitals, the splittings were mostly 1.6 to 3 times too large.", "The remaining notes are on the crystal's structure and ground state.", "Without a U, r²SCAN can turn an insulating oxide or halide with moments into a metal.", "The magnetic orders were compared without spin–orbit coupling, which is strong on Ir, and can change which is lowest.", "r²SCAN can give a metal moments that are too large, or that the real one lacks, and can choose the wrong order."], "caution": "The crystal's structure or ground state is in some doubt; see the notes after the results.", "values": {"sites": {"Ir": {"isomer_shift_mm_per_s": -1.04, "quadrupole_splitting_mm_per_s": -1.61, "Vzz_1e21_V_per_m2": -10.5, "asymmetry": 0.09, "Vzz_axis": "at 60° to its shortest bond (to O)", "contact_hyperfine_field_T": null}}}, "structure": {"cell": {"a": 5.471, "b": 9.458, "c": 5.545, "beta": 109.6}, "sites": [["Na", "2a", 0, 0, 0], ["Na", "2d", 0, 0.5, 0.5], ["Na", "4g", 0, 0.3404, 0], ["Ir", "4h", 0, 0.167, 0.5], ["O", "4i", 0.2025, 0, 0.707], ["O", "8j", 0.2456, 0.1848, 0.2948]], "relaxed_in": "r²SCAN", "starting_structure": "a calculated one from the Materials Project"}, "ground_state": {"method": "r²SCAN", "program": "dft", "energy_above_hull_meV_per_atom": 8, "magnetic_order": "antiferromagnetic", "kind_of_order_is_decided_in_this_method": false}, "notes_on_the_results": {"notes": ["The parameters are for atoms at rest. Velocities are for the γ ray of 73 keV. The splitting has the sign of eQVzz, for the ground level's tabulated quadrupole moment Q of +751 mb (Stone, IAEA, INDC(NDS)-0833, 2021).", "At Ir the calculation gives a contact hyperfine field of size 24.4 T.", "By Löwdin's projections in the DFT code, Ir's d orbitals hold 7.10 electrons, and dxy + dx²−y² − (dxz + dyz)/2 − dz² is −0.29, with z along the axis of Vzz. These counts move charge from anions to cations, so they compare only between sites with like neighbours, and to about 0.03 electron. A positive imbalance makes Vzz more positive, but uneven p orbitals, which aren't counted, often outweigh it.", "The isomer shift is against Ir metal, from the density at the nucleus by a straight line that is fitted to the measured shifts of 7 sites. So few sites make the known error itself unsure, and five of them are complex ions, which we calculated in salts of our own choice.", "The remaining notes are on the crystal's structure and ground state.", "The magnetic order is undecided, since the lowest states are too close to rank with confidence.", "We don't give the band gap with spin–orbit coupling, which is in doubt."]}, "run_times": {"this_property": ["r²SCAN single point with electric field gradients (24 atoms, 735 k-points, spin-polarised): 50 s on 16 vCPUs (Intel Xeon).", "r²SCAN single point with electric field gradients on a coarser k-mesh as a check (24 atoms, 384 k-points, spin-polarised): 96 s on 16 vCPUs (Intel Xeon).", "r²SCAN single point (24 atoms, 405 k-points, spin-polarised): 41 s on 16 vCPUs (AMD EPYC).", "Together these used 50 vCPU-minutes."]}}